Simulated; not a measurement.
{"formula": "Sc6Ir5Sn", "space_group": "Immm", "property": "plasma frequency and Fermi velocity", "method": {"name": "r²SCAN", "program": "The DFT code and BoltzTraP2 26.3.1", "known_error": "In our tests on 28 metals, its plasma frequencies missed the measured ones by 13% in the median and were mostly too high, most of all in the magnets Fe and FeSn, at 1.7 and 2.6 times the measured."}, "notes": ["BoltzTraP2 interpolated the bands from 1173 irreducible k-points. The sums over the Fermi surface are at 300 K, without spin–orbit coupling. The plasma frequency is Drude's, unscreened. All electrons are taken to have one mean free path λ, which isn't calculated. Correlations that make electrons heavier are left out."], "values": {"plasma_frequency_eV": 3.49, "rms_fermi_velocity_1e5_m_per_s": 4.48, "resistivity_times_mean_free_path_1e-16_ohm_m2": 19.6, "lowest_plasma_frequency_eV": 3.22, "highest_plasma_frequency_eV": 3.76, "resistivity_times_mean_free_path_along_best_axis_1e-16_ohm_m2": 15.7, "resistivity_times_mean_free_path_along_worst_axis_1e-16_ohm_m2": 23.5}, "structure": {"cell": {"a": 4.613, "b": 6.55, "c": 13.862}, "sites": [["Sc", "4g", 0, 0.2343, 0], ["Sc", "8l", 0, 0.2572, 0.3277], ["Ir", "2b", 0, 0.5, 0.5], ["Ir", "4i", 0, 0, 0.1673], ["Ir", "4j", 0.5, 0, 0.3355], ["Sn", "2c", 0.5, 0.5, 0]], "relaxed_in": "r²SCAN", "starting_structure": "a calculated one from the Alexandria database"}, "ground_state": {"method": "r²SCAN", "program": "dft", "energy_above_hull_meV_per_atom": 76, "magnetic_order": "none"}, "notes_on_the_results": {"notes": ["The plasma frequency is 3.76 eV along b, 3.46 along c and 3.22 along a, with a root mean square of 3.49. On their own k-mesh, these sums have 0.40 states per eV and atom at the Fermi level.", "The resistivity times λ is 15.7 × 10⁻¹⁶ Ω m² along b, 21.4 along c and 23.5 along a, with a harmonic mean of 19.6."]}, "run_times": {"this_property": ["r²SCAN single point with band energies, 8 runs (12 atoms, 192 k-points): from 11 s (bands at 66 k-points) to 29 s (bands at 587 k-points) on 16 vCPUs, summing to 2.7 min.", "BoltzTraP2, band interpolation and Boltzmann transport, 4 runs (12 atoms, 7 bands): from 3 s (66 irreducible k-points) to 9 s (1,173 irreducible k-points) on 4 vCPUs (Intel Xeon), summing to 21 s.", "Together these used 45 vCPU-minutes."]}}